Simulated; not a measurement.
{"formula": "Cu2CdGeTe2Se2", "space_group": "Fmm2", "property": "point defect", "of": {"defect": "Mn on Cu's site"}, "method": {"name": "r²SCAN+rVV10 supercell at one k-point, searched from several starting structures in PBEsol, corrected for its size, and set against HSE06's band edges", "program": "VASP 6.6.1, with our DFT code for the band edges and the permittivity, and pydefect 0.10.1 for the correction", "known_error": "Twenty-nine levels of Ti to Cu, nearly all in tetrahedral semiconductors, were 0.2 eV from measured ones on average, but both in gaps of over 3.5 eV were 0.8 too high; formation energies were 0.5 eV off for Schottky and Frenkel pairs, nearly all in halides, and a like calculation of neutral oxygen vacancies was 0.8 eV off; those tests had no host whose gap r²SCAN closes."}, "notes": ["Where Mn has a partly filled d or f shell, its levels are less sure, since r²SCAN misplaces such a shell.", "Only the nearest neighbours are listed, so longer bonds may be left out.", "The remaining notes are on the crystal's structure and ground state.", "r²SCAN+rVV10 puts Cu's and Ag's filled d levels too high, so such a compound's gap is typically 0.6 to 1.1 eV too narrow, and can close."], "caution": "Some of these results are doubtful; see the notes after them.", "values": {"host_band_gap_eV": 0.61, "stable_charges": [1, 0], "further_charges_may_be_stable": true, "transition_levels": [{"charges": "+1/0", "above_valence_band_eV": null, "below_conduction_band_eV": null}], "formation_energy_with_fermi_level_at_valence_band_top_eV": {"+1": 0.3, "0": null}, "formation_energy_with_fermi_level_in_mid_gap_eV": 0.6, "growth_for_these_energies": {"favours_the_defect": "most", "chemical_potentials_from_elements_at_0_K_eV": {"Mn": -1.36, "Cu": -0.13}, "in_equilibrium_with": ["the phases into which the crystal would decompose, in its place", "solid GeTe from Alexandria", "solid Cu₅Ge₂Se₇ (structure by analogy)", "solid Cu₃GeTe₄ (structure by analogy)", "solid MnSe from the Materials Project"]}, "unpaired_electrons": {"+1": 5}}, "structure": {"cell": {"a": 8.407, "b": 8.452, "c": 11.439}, "sites": [["Cu", "8b", 0.25, 0.25, 0], ["Cd", "4a", 0, 0, 0.2255], ["Ge", "4a", 0, 0, 0.732], ["Te", "8c", 0, 0.2381, 0.8752], ["Se", "8d", 0.2285, 0, 0.6016]], "relaxed_in": "r²SCAN+rVV10", "starting_structure": "a calculated one from the Open Quantum Materials Database"}, "ground_state": {"method": "r²SCAN+rVV10", "program": "our DFT code", "energy_above_hull_meV_per_atom": 30, "magnetic_order": "none"}, "notes_on_the_results": {"notes": ["Charges from +4 to −2 were calculated, in a supercell of 48 atoms whose images lie 11.0 Å apart. There, at one mean-value k-point, away from Γ, VASP relaxed 38 defect structures with PBEsol, and then, with r²SCAN+rVV10, the best at each charge that the defect held. A relaxation stops, often at its first step in the second functional, once it is predicted to gain under 4 meV more in the first or 8 meV in the second, and that gain is counted. One that runs out of steps may have up to 50 meV left. The size correction (after Kumagai and Oba) uses a static permittivity of 12.8 to 13.6 by axis, from our DFT code's perturbation theory with r²SCAN. That functional gives this crystal a direct gap of only 0.06 eV, so the permittivity is a rough one, from a coarse k-mesh that avoids the points of high symmetry.", "Aligned by the mean electrostatic potential, HSE06's valence-band top lies 0.42 eV below r²SCAN+rVV10's, and its conduction-band bottom 0.15 eV above r²SCAN+rVV10's, whose gap is 0.04 eV with the supercell's settings. Since its bands meet or nearly do, r²SCAN+rVV10's edges needn't be the same states as HSE06's, so whatever rests on them is rough. Spin–orbit coupling is left out, and may narrow that gap by up to a few tenths of an eV. Unless it is said below, a deep level stays put while those edges move, so its depth changes by that edge's shift.", "The level (+1/0) isn't given: a further electron may well be held like the one before it, but this method can't show how deeply. It isn't known whether the defect can turn negative.", "At a charge of +1, with five unpaired electrons and 95% of the atoms' spin on one Mn, it has 2 Se at 2.52 Å and 2 Te at 2.70 Å, where Cu had 2 Se at 2.42 Å and 2 Te at 2.54 Å.", "These energies put the crystal 30 meV per atom above its competing phases of other formulas, which is within the functional's error, so it is taken as level with them, which narrows the chemical potentials' range or fixes them.", "These further numbers aren't settled. By r²SCAN+rVV10's own states, at +4, +3, +2, +1, 0, −1 and −2, (+1/0) lies 0.42 eV inside the conduction band. A carrier in a wide orbital is counted from its band edge there, and moves with it from r²SCAN to HSE06. The energy of so spread an electron depends on the cell. At its one k-point, the perfect crystal's lowest empty level lies 0.70 eV above the conduction-band bottom.", "These numbers aren't settled, and are only for information. With the Fermi level at the valence-band top, the formation energy came out at 0.89 eV or less at a charge of 0. A bound isn't a run's energy, but that of the next charge with a weakly bound carrier added.", "With the Fermi level at the valence-band top, the formation energy is 2.75 eV at a charge of +2, 2.60 eV at −1 and 4.10 eV at −2. By these runs those charges are never stable, and in a larger cell the defect may not keep them.", "Elemental Mn is taken as antiferromagnetic, body-centred cubic δ-Mn. That came out below α-Mn, the real form at room temperature, in the collinear magnetic orders that we calculated."]}, "run_times": {"this_property": ["Our DFT code, r²SCAN single point, 2 runs (8 atoms): 12 s (4×4×4 k-mesh) and 37 s (432 k-points) on 4 vCPUs (AMD EPYC).", "Our DFT code, r²SCAN single point with band energies (8 atoms, 245 k-points, bands at 183 k-points): 16 s on 16 vCPUs (AMD EPYC).", "Our DFT code, r²SCAN single point with band energies, 3 runs (8 atoms): from 17 s (5×5×5 k-mesh, bands at 4 k-points) to 25 s (245 k-points, bands at 4 k-points) on 4 vCPUs (AMD EPYC), summing to 64 s.", "Our DFT code, HSE06 single point with band energies, 2 runs (8 atoms, 75 k-points): 90 s (bands at 4 k-points) and 1.7 min (bands at 3 k-points) on 16 vCPUs (AMD EPYC).", "Our DFT code, HSE06 single point (8 atoms, 75 k-points): 66 s on 16 vCPUs (AMD EPYC).", "Our DFT code, r²SCAN DFPT permittivity and Born charges with their ground state (8 atoms, 45 k-points): 14 min on 4 vCPUs (AMD EPYC).", "Our DFT code, r²SCAN DFPT Γ-point phonons with their ground state (8 atoms, 45 k-points): 14 min on 16 vCPUs (AMD EPYC).", "pydefect, finite-size charge corrections, 41 runs: 1 to 3 s each on 4 vCPUs, summing to 89 s.", "Its runs, timed or not, include those on the perfect crystal, and any on an element, but not those behind its hull of competing phases."]}}